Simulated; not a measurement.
{"formula": "Ca8Ni2Ag", "space_group": "P-1", "property": "orbital make-up of the electronic states", "method": {"name": "r²SCAN, with Löwdin's projections of the states", "program": "our DFT code", "known_error": "In our tests on 61 crystals, our DFT code and VASP agreed within 0.05 eV on a centre and 1 point on a share nine times in ten, but another choice of orbitals often changes a share by 10 to 60% of itself, and typically moves a centre by 0.1 eV, or by 0.3 for an early metal's d and 0.7 for a metal's p."}, "notes": ["Our DFT code projects the states on free atoms' orbitals, made orthogonal by Löwdin's method, and our own script averages over energy, so counts and shares are approximate.", "A shell's centre is the mean energy of the middle 80% of its filled states, over all its element's atoms, and its marks are the means around their 10% and 90% points. Its count includes its share of the bonds, so a formally empty shell has one too.", "Energies are from the Fermi level, and states are counted down to −12 eV. A shell may have gaps between its marks, so its centre is a mean and needn't be a level. Weight in a distant band can pull a mark far out, and the centre too.", "Densities of states are of both spins, and are converged to about 5%, except beside narrow peaks and in dips. Those at the Fermi level are averaged over about 0.1 eV, so beside a steep edge they take in its tail.", "The rest of the states lies in shells that aren't named, such as most elements' outer s, or in no orbital, as between the atoms. Most metals' empty p shells aren't projected on, so their neighbours' counts and shares take in part of that weight.", "The empty d shell of Ca is projected on for the shares, and not for the counts.", "The d shell of Ca is wide enough to take in part of the neighbours' states, so its weight at the Fermi level can be too high."], "structure": {"cell": {"a": 6.65, "b": 7.282, "c": 7.319, "alpha": 88.75, "beta": 78.64, "gamma": 87.15}, "sites": [["Ca", "2i", 0.1796, 0.2899, 0.5903], ["Ca", "2i", 0.2557, 0.3938, 0.0658], ["Ca", "2i", 0.2817, 0.7723, 0.6977], ["Ca", "2i", 0.3283, 0.885, 0.2133], ["Ni", "2i", 0.4557, 0.5437, 0.3582], ["Ag", "1a", 0, 0, 0]], "relaxed_in": "r²SCAN", "starting_structure": "a calculated one from the Alexandria database"}, "values": {"filled_shells": {"Ni 3d": {"electrons_per_atom": 9.2, "centre_eV": -1.54, "lower_mark_eV": -2.2, "upper_mark_eV": -0.9}, "Ag 4d": {"electrons_per_atom": 9.9, "centre_eV": -4.98, "lower_mark_eV": -5.2, "upper_mark_eV": -4.9}}, "states_at_the_fermi_level_per_eV_per_atom": 0.76, "mean_states_per_eV_per_atom_in_ranges_from_the_fermi_level": {"−1.5 to 0 eV": 1.08, "−0.3 to 0 eV": 0.71, "0 to 0.3 eV": 0.81, "0 to 1.5 eV": 1.01}, "shares_at_the_fermi_level_percent": {"Ca 3d": 54, "Ni 3d": 9, "the rest": 36}, "states_at_the_fermi_level_per_eV_per_atom_of_its_element": {"Ca 3d": 0.57, "Ni 3d": 0.37, "Ag 4d": 0.03}}, "ground_state": {"method": "r²SCAN", "program": "our DFT code", "energy_above_hull_meV_per_atom": 51, "magnetic_order": "none"}, "notes_on_the_results": {"notes": ["Within 1.5 eV of the Fermi level the density of states, per eV and atom and averaged over about 0.1 eV, is highest (2.37) at −1.35 eV. It stays above half of that from −1.83 to −1.02 eV, which reaches beyond those 1.5 eV. Within 1.5 eV of the Fermi level it is lowest (0.53) at −0.45 eV."]}, "run_times": {"this_property": ["Our DFT code, r²SCAN single point with density of states, 2 runs (11 atoms, 150 k-points, 810-point k-mesh for the density of states): 75 to 96 s each on 16 vCPUs (AMD EPYC).", "Of these, the runs added for the analysis of the shells (methods run: r²SCAN) used 20 vCPU-minutes.", "Of these, the runs added for the analysis of the Fermi level (methods run: r²SCAN) used 26 vCPU-minutes.", "A calculation may also rest on runs that weren't added for it."]}}